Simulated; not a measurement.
{"formula": "LaCr(PO4)2", "space_group": "P-3", "property": "refractive index and optical absorption", "method": {"name": "r²SCAN+U by independent particles, moved to HSE06's gap, without excitons, local fields, phonons or spin–orbit coupling", "program": "dft", "known_error": "We have no test on magnets, and in our tests on 54 other crystals with direct gaps over 1.2 eV, it missed the refractive index measured below the gap by 3% on average."}, "notes": ["In a magnet one shift for all transitions is crude, and those within an ion's own shell, which colour many such crystals, are missing. r²SCAN+U misplaces the f levels of La, so the transitions from or to them are unreliable.", "The onsets share the error of HSE06's gap. In our tests on 44 magnetic insulators of 3d metals, HSE06 missed the measured gap, mostly an edge of absorption, by 0.7 eV on average, and was usually too wide.", "The remaining notes are on the crystal's structure and ground state.", "In our tests on oxides, the gap in r²SCAN with a U missed measured ones by 0.5 eV on average, and was about as often too wide as too narrow.", "r²SCAN+U can choose the wrong magnetic order, or give one to a crystal that really has none."], "caution": "The crystal's structure or ground state is in some doubt; see the notes after the results.", "structure": {"cell": {"a": 4.886, "c": 6.914}, "sites": [["La", "1a", 0, 0, 0], ["Cr", "1b", 0, 0, 0.5], ["P", "2d", "1/3", "2/3", 0.2526], ["O", "2d", "1/3", "2/3", 0.0306], ["O", "6g", 0.0743, 0.3374, 0.3174]], "relaxed_in": "r²SCAN+U (U = 1 eV on Cr)", "starting_structure": "a calculated one from the Alexandria database"}, "values": {"refractive_index_at_long_wavelengths": 1.8, "electronic_permittivity": 3.23, "refractive_index_at_589_nm": 1.82, "refractive_index_at_589_nm_by_polarisation": {"across c": 1.81, "along c": 1.84}, "birefringence_at_long_wavelengths": 0.024, "birefringence_at_589_nm": 0.025, "abbe_number": 51, "onset_of_direct_absorption_at_1_per_μm_eV": 5.51, "onset_above_band_gap_eV": 0.12, "onset_of_direct_absorption_at_10_per_μm_eV": 6.49, "direct_absorption_at_589_nm_per_μm": 0, "efficiency_of_an_ideal_solar_cell_0.5_μm_thick_by_direct_absorption_percent": 0.0}, "ground_state": {"method": "r²SCAN+U", "program": "dft", "energy_above_hull_meV_per_atom": 21, "magnetic_order": "ferromagnetic", "kind_of_order_is_decided_in_this_method": false}, "notes_on_the_results": {"notes": ["Every transition is moved up by 1.62 eV, which makes the least direct gap 5.46 eV, as in HSE06. The band gap in HSE06 is 5.40 eV, and without phonons nothing is absorbed between the two.", "The transition across r²SCAN+U's least direct gap, at L, is forbidden or nearly so: its Kane energy 2|p|²/m is under 0.01 eV. The first transition at that point whose mean Kane energy is 1 eV or more lies 2.48 eV higher.", "Some polarisation reaches 1 per μm at 5.50 eV, and at 5.60 eV all of them do, a spread of 0.11 eV. By axis, it is first reached at 5.50 eV across c and 5.60 eV along c.", "Up to 12 eV, the mean ε₂, smoothed, has peaks of 2.9 at 8.1 eV, 3.3 at 9.2 eV and 3.1 at 11.6 eV.", "The remaining notes are on the crystal's structure and ground state.", "The magnetic order is undecided, since the lowest states are too close to rank with confidence.", "The gap depends on the order: in r²SCAN+U and on the same k-points, another state, with opposed spins and no net moment, has a gap that is 0.13 eV wider."]}, "run_times": {"this_property": ["HSE06 single point with band energies (12 atoms, 36 k-points, bands at 3 k-points, spin-polarised): 23 s on 16 vCPUs (AMD EPYC).", "r²SCAN+U single point with independent-particle optics, 2 runs (12 atoms, 288 k-points, spin-polarised): 17 s (1 k-point for the optics, 38 empty bands) and 1.8 min (50 empty bands) on 16 vCPUs (AMD EPYC).", "Together these used 39 vCPU-minutes."]}}